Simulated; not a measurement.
{"material": "amorphous SiO₂/largely crystalline HfO₂ with an oxide layer of Ag, at 10.9×10¹⁴ cations/cm²", "family": "thinner and thicker dipole layers between amorphous silica and largely crystalline hafnia", "design": {"dopant": "Ag", "codopant": null, "share": 50, "cations": 12}, "added_cations_1e14_per_cm2": {"Ag": 10.88}, "method": "Learned potentials made this structure. NEP89 quenched the two films, and PET-MAD relaxed them, and then, with every mass set to 25 u, melted the middle of the stack at 5000 K, held it at 3200 K for 4.5 ps, cooled it to 1400 K in 9 ps and then to 100 K, and relaxed it. r²SCAN at 500 eV (PAW, Γ point, dipole correction) then relaxed it for up to 12 steps, towards 0.12 eV/Å. Atoms tagged 0 stayed where the potentials put them, and those tagged 2 moved as one body. The undoped stacks' and crystalline oxides' values were calculated beforehand in the DFT code, with the same PAW files. A threshold shift is the vacuum step of a blank, which is the same stack with a layer of HfO₂, less this stack's. The blank's layer has as many cations as this one. What HSE06 adds to the blank is taken from a blank with eight. No cell was tested for whether bonds still join the silica to the hafnia.", "check_against_measurements": "At this dose the method failed its check. With La, Al and Y, mean shifts from the blank were 0.37 V off, where predicting no shift gives 0.29, though the three came out in the measured order. From the stack with no layer, which wasn't the check's zero, they were 0.20 V off. The measured values were interpolated or scaled from other doses, and the other elements and quantities are unchecked at this one. No measured shift was compared for Ag.", "limits": "There is no silicon channel, gate metal or fixed charge, and the layer was put at the interface by hand. The potentials have no explicit long-range electrostatics. PET-MAD's energies favour large dipoles more than r²SCAN's do, so it probably exaggerates differences between layers. The slab's free faces can set its gap. The melt's height is fixed by an assumed volume for each oxide, which the added thickness mostly repeats.", "note": "This is one small glass. Its step scatters from glass to glass by 0.6 to 1.2 V, depending on the layer, so only the mean of many is a prediction. A state's shares are as the DFT code divides it among the atoms, and another division would give other shares.", "zero_of_the_shifts": "The blank only adds HfO₂ to HfO₂, which should shift nothing, yet its vacuum step lies 0.41 ± 0.05 V from that of the stack with no layer, for an unknown cause. So the zero of these shifts is unsure by about that much, and those from the blank were mostly more negative than the measured ones.", "threshold_shift_of_all_cells_V": {"mean": -1.134, "standard_error": 0.082, "cells": 111, "mean_from_the_stack_with_no_layer": -0.73}, "r2SCAN": {"vacuum_step_hafnia_less_silica_eV": -1.18, "slab_gap_eV": 0.536, "highest_filled_state_shares": {"O": 0.46, "Si": 0.01, "Hf": 0.02, "Ag": 0.51}, "lowest_empty_state_shares": {"O": 0.36, "Si": 0.02, "Hf": 0.02, "Ag": 0.6}, "threshold_shift_V": -0.736, "largest_force_left_eV_per_angstrom": 0.349, "dopants": {"Ag": {"effective_coordination_number": 2.35, "oxygen_bond_angstrom": 2.217, "share_of_its_oxygens_on_Si": 0.71, "share_of_its_oxygens_on_Hf": 0.38}}, "Si_O_Si_bridges": 44, "oxygens_on_one_Si": 9, "O_O_bonds": 0}, "structure_from_the_learned_potentials": {"cell_angstrom": [10.5, 10.5, 30.0], "elements": "O Si Si Si O O O Si O O O Si Si O Si O Si Si Si O Si O O Si O O O Si Si O O O O O Si O O Si O O Si O O O O Si O O Si O O O O Si O Si O O O Si Si O O Si O O O O O O O O O O O O O O O Hf O O O Hf O O O Hf O O Hf O Hf O O O O Hf O O O Hf O O Hf O O Hf Hf Hf O O O Hf O Hf O O O O O Hf Hf Hf Hf O O O Hf Hf O O Hf O O O Hf Hf Hf O Hf O O O Ag Ag O Ag Ag Ag Ag O O Ag O Ag Ag Ag O Ag O Ag", "tags": "001111000001101110010001101001100011101001111100110101001111100011011110122121111112121212212111211222211221211221212212121221111222122211212221111111111111111111", "positions_angstrom": [[3.377, 3.662, 6.168], [4.443, 4.417, 7.152], [7.863, 5.8, 9.772], [4.685, 3.884, 12.914], [6.81, 5.081, 10.84], [2.405, 7.176, 12.228], [4.053, 10.207, 8.616], [3.452, 9.07, 7.614], [10.32, 10.194, 5.981], [0.429, 7.787, 7.264], [9.6, 4.135, 7.479], [3.072, 0.158, 12.152], [5.085, 0.13, 9.819], [0.727, 4.237, 5.524], [10.457, 4.642, 16.925], [4.221, 0.656, 11.074], [1.296, 8.222, 11.591], [1.226, 7.245, 8.613], [0.24, 4.218, 8.598], [3.387, 9.489, 18.798], [5.361, 7.169, 7.096], [0.87, 9.965, 8.436], [9.397, 2.346, 5.49], [6.097, 7.792, 10.162], [0.731, 0.955, 10.412], [4.699, 8.564, 6.709], [8.265, 2.657, 10.541], [9.644, 3.925, 5.892], [10.428, 0.563, 9.111], [4.986, 7.268, 11.228], [8.908, 0.194, 9.687], [4.219, 6.012, 7.029], [7.773, 5.666, 8.124], [6.551, 6.678, 6.104], [1.268, 2.2, 11.269], [4.634, 3.439, 11.354], [0.037, 3.31, 9.894], [0.819, 9.331, 6.936], [3.927, 3.031, 14.044], [2.749, 7.837, 8.451], [1.814, 3.294, 6.37], [9.27, 5.174, 10.223], [2.102, 1.424, 12.471], [3.821, 10.204, 13.503], [7.656, 7.343, 10.319], [3.699, 6.395, 11.729], [6.019, 4.172, 6.759], [0.948, 5.666, 8.709], [7.765, 1.141, 10.404], [6.325, 1.173, 9.582], [9.992, 1.498, 7.858], [0.136, 8.408, 12.647], [1.41, 1.772, 5.96], [3.617, 3.943, 10.195], [2.364, 9.515, 6.485], [7.235, 5.285, 6.614], [4.188, 5.459, 12.97], [2.387, 2.979, 10.433], [0.782, 7.767, 10.095], [9.433, 3.692, 11.105], [7.243, 4.949, 12.45], [4.112, 3.984, 8.676], [5.928, 7.349, 8.624], [10.37, 1.303, 6.276], [5.972, 9.369, 10.308], [0.115, 2.958, 12.149], [1.483, 3.366, 7.968], [7.291, 6.284, 13.312], [2.274, 9.513, 11.372], [8.688, 4.233, 12.503], [3.231, 5.481, 10.493], [8.346, 4.826, 5.498], [10.45, 1.423, 18.822], [3.387, 5.317, 22.692], [10.386, 0.066, 22.689], [6.819, 1.423, 18.911], [6.886, 7.844, 22.502], [6.723, 9.435, 18.733], [3.385, 1.449, 18.886], [3.394, 8.072, 20.372], [5.257, 5.663, 16.98], [1.616, 1.426, 20.843], [1.318, 5.534, 16.991], [10.387, 3.843, 24.078], [6.944, 6.765, 18.827], [8.635, 2.55, 24.449], [5.146, 3.921, 20.578], [1.636, 1.18, 22.972], [10.459, 4.089, 18.524], [5.136, 7.802, 24.457], [3.387, 3.842, 24.074], [6.279, 3.866, 13.234], [5.138, 1.179, 22.972], [1.706, 6.696, 20.841], [1.668, 9.217, 20.705], [5.114, 1.429, 20.866], [3.385, 2.591, 22.488], [8.627, 0.149, 18.97], [8.599, 9.206, 20.472], [1.64, 4.99, 24.508], [3.386, 0.064, 22.686], [8.637, 6.435, 22.989], [1.636, 2.549, 24.442], [5.121, 9.233, 20.704], [3.388, 2.866, 20.328], [8.637, 10.246, 24.506], [10.387, 5.319, 22.696], [6.876, 8.088, 20.368], [10.386, 9.099, 24.084], [5.154, 5.385, 19.065], [3.408, 4.252, 18.788], [5.137, 2.548, 24.444], [10.379, 2.595, 22.49], [1.708, 5.475, 19.12], [5.137, 4.988, 24.507], [10.374, 8.09, 20.373], [10.378, 7.846, 22.503], [8.634, 7.803, 24.464], [10.382, 6.609, 19.052], [6.885, 2.592, 22.489], [6.891, 4.243, 18.816], [8.636, 1.182, 22.974], [6.921, 2.841, 20.33], [5.139, 6.431, 22.985], [6.888, 3.842, 24.077], [10.493, 9.455, 18.832], [5.144, 6.679, 20.772], [8.669, 1.44, 20.768], [5.11, 0.178, 19.286], [3.387, 9.098, 24.081], [6.889, 5.318, 22.694], [1.638, 10.245, 24.502], [10.385, 2.782, 20.313], [5.136, 10.244, 24.503], [1.634, 7.803, 24.456], [8.638, 4.99, 24.51], [8.582, 5.477, 19.086], [1.649, 0.128, 19.273], [6.887, 9.097, 24.083], [1.588, 3.955, 20.525], [1.637, 6.432, 22.986], [6.888, 0.064, 22.689], [3.384, 7.842, 22.5], [8.56, 6.701, 20.846], [9.586, 1.784, 16.316], [6.069, 7.905, 16.951], [9.002, 5.38, 16.98], [7.274, 5.603, 15.543], [4.438, 9.347, 15.383], [3.274, 6.603, 16.35], [9.06, 9.64, 12.433], [3.36, 6.758, 18.841], [8.727, 3.976, 20.491], [7.224, 9.977, 15.533], [8.601, 0.149, 16.946], [1.863, 3.125, 14.668], [8.879, 1.955, 13.629], [6.238, 7.878, 14.106], [0.052, 3.513, 15.762], [4.522, 4.143, 15.772], [7.632, 0.614, 11.978], [5.888, 0.07, 13.054]]}, "structure_after_r2SCAN": {"cell_angstrom": [10.5, 10.5, 30.0], "elements": "O Si Si Si O O O Si O O O Si Si O Si O Si Si Si O Si O O Si O O O Si Si O O O O O Si O O Si O O Si O O O O Si O O Si O O O O Si O Si O O O Si Si O O Si O O O O O O O O O O O O O O O Hf O O O Hf O O O Hf O O Hf O Hf O O O O Hf O O O Hf O O Hf O O Hf Hf Hf O O O Hf O Hf O O O O O Hf Hf Hf Hf O O O Hf Hf O O Hf O O O Hf Hf Hf O Hf O O O Ag Ag O Ag Ag Ag Ag O O Ag O Ag Ag Ag O Ag O Ag", "tags": "001111000001101110010001101001100011101001111100110101001111100011011110122121111112121212212111211222211221211221212212121221111222122211212221111111111111111111", "positions_angstrom": [[3.377, 3.662, 6.168], [4.443, 4.417, 7.152], [7.942, 5.878, 9.711], [4.922, 3.888, 12.83], [6.874, 5.19, 10.764], [2.436, 7.149, 12.249], [4.053, 10.207, 8.616], [3.452, 9.07, 7.614], [10.32, 10.194, 5.981], [0.429, 7.787, 7.264], [9.6, 4.135, 7.479], [3.063, 0.153, 12.184], [5.078, 0.135, 9.824], [0.727, 4.237, 5.524], [11.315, 5.3, 16.114], [4.194, 0.638, 11.082], [1.282, 8.174, 11.624], [1.226, 7.245, 8.613], [0.24, 4.218, 8.598], [4.281, 10.045, 17.808], [5.361, 7.169, 7.096], [0.87, 9.965, 8.436], [9.397, 2.346, 5.49], [6.141, 7.806, 10.145], [0.818, 0.968, 10.362], [4.699, 8.564, 6.709], [8.227, 2.727, 10.642], [9.644, 3.925, 5.892], [10.428, 0.563, 9.111], [5.067, 7.273, 11.285], [8.917, 0.263, 9.738], [4.219, 6.012, 7.029], [7.773, 5.666, 8.124], [6.551, 6.678, 6.104], [1.252, 2.215, 11.278], [4.796, 3.478, 11.271], [0.056, 3.29, 9.899], [0.819, 9.331, 6.936], [4.478, 2.793, 13.927], [2.749, 7.837, 8.451], [1.814, 3.294, 6.37], [9.335, 5.18, 10.099], [2.095, 1.424, 12.489], [3.851, 10.195, 13.526], [7.737, 7.433, 10.231], [3.744, 6.401, 11.724], [6.019, 4.172, 6.759], [0.948, 5.666, 8.709], [7.749, 1.203, 10.415], [6.311, 1.194, 9.591], [9.992, 1.498, 7.858], [0.072, 8.308, 12.638], [1.41, 1.772, 5.96], [3.667, 3.972, 10.202], [2.364, 9.515, 6.485], [7.235, 5.285, 6.614], [4.184, 5.381, 12.946], [2.409, 3.089, 10.582], [0.804, 7.758, 10.112], [9.468, 3.746, 11.096], [7.376, 5.228, 12.344], [4.112, 3.984, 8.676], [5.928, 7.349, 8.624], [10.37, 1.303, 6.276], [5.962, 9.376, 10.314], [0.048, 2.908, 12.146], [1.483, 3.366, 7.968], [7.331, 6.681, 13.005], [2.229, 9.492, 11.482], [8.84, 4.543, 12.435], [3.326, 5.529, 10.456], [8.346, 4.826, 5.498], [11.395, 2.036, 17.953], [4.313, 5.936, 21.815], [11.312, 0.685, 21.812], [7.756, 1.925, 18.07], [7.811, 8.463, 21.624], [7.403, 9.883, 17.66], [4.318, 2.027, 17.98], [4.308, 8.651, 19.516], [6.056, 6.212, 16.114], [2.56, 2.046, 19.949], [2.246, 6.065, 16.156], [11.313, 4.462, 23.2], [7.848, 7.288, 18.04], [9.561, 3.168, 23.572], [6.053, 4.528, 19.7], [2.562, 1.799, 22.094], [11.281, 4.708, 17.694], [6.061, 8.421, 23.58], [4.313, 4.461, 23.197], [6.491, 4.131, 13.166], [6.064, 1.798, 22.094], [2.626, 7.332, 19.973], [2.617, 9.847, 19.806], [6.026, 2.048, 19.967], [4.311, 3.21, 21.611], [9.66, 0.794, 18.068], [9.445, 9.82, 19.465], [2.566, 5.608, 23.631], [4.312, 0.683, 21.808], [9.562, 7.054, 22.111], [2.561, 3.168, 23.565], [6.016, 9.868, 19.814], [4.313, 3.444, 19.479], [9.562, 10.865, 23.628], [11.313, 5.938, 21.819], [7.751, 8.689, 19.492], [11.311, 9.718, 23.207], [6.095, 5.969, 18.206], [4.33, 4.781, 17.874], [6.062, 3.167, 23.566], [11.305, 3.213, 21.613], [2.629, 6.092, 18.26], [6.063, 5.607, 23.63], [11.29, 8.702, 19.507], [11.303, 8.465, 21.625], [9.56, 8.422, 23.586], [11.332, 7.211, 18.224], [7.811, 3.211, 21.612], [7.83, 4.788, 17.948], [9.562, 1.801, 22.097], [7.84, 3.41, 19.464], [6.064, 7.05, 22.108], [7.814, 4.46, 23.199], [11.439, 10.053, 17.948], [6.048, 7.298, 19.904], [9.615, 2.053, 19.876], [6.023, 0.782, 18.374], [4.312, 9.716, 23.203], [7.814, 5.936, 21.816], [2.563, 10.863, 23.625], [11.303, 3.414, 19.467], [6.061, 10.863, 23.626], [2.56, 8.422, 23.578], [9.564, 5.609, 23.632], [9.508, 6.066, 18.296], [2.564, 0.745, 18.387], [7.812, 9.716, 23.206], [2.526, 4.576, 19.638], [2.562, 7.051, 22.108], [7.813, 0.683, 21.812], [4.31, 8.461, 21.623], [9.5, 7.35, 19.978], [10.228, 2.433, 15.452], [6.798, 8.271, 16.279], [9.949, 6.184, 16.219], [8.617, 6.601, 14.662], [4.496, 9.74, 15.556], [4.198, 6.812, 15.163], [8.989, 9.577, 12.408], [4.285, 7.309, 18.014], [9.633, 4.582, 19.698], [7.861, 10.345, 14.968], [9.436, 0.69, 16.097], [2.378, 3.084, 14.333], [8.445, 2.228, 13.465], [6.185, 8.447, 13.539], [0.665, 4.207, 14.956], [4.853, 4.031, 15.84], [7.572, 0.623, 11.954], [5.796, 0.653, 13.164]]}, "run_times": ["melt and quench of 2 cells with the learned potential PET-MAD, 64 runs (162 atoms): 2,714 to 6,648 s each on 4 vCPUs (AMD EPYC, Intel Xeon).", "r²SCAN relaxation, 126 runs (162 atoms): 126 to 1,139 s each on 16 vCPUs (AMD EPYC, Intel Xeon).", "HSE06 single point, 3 runs (162 atoms): 479 to 527 s each on 16 vCPUs (AMD EPYC)."]}